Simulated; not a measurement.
{"formula": "Ca2GeB2O7", "space_group": "P-42_1m", "property": "lattice thermal conductivity", "of": {"temperature_K": 600}, "method": {"name": "the phonons' Boltzmann equation with three-phonon, four-phonon and isotope scattering, and wave-like tunnelling between branches, on forces from r²SCAN", "program": "The DFT code, phono3py 4.13 and FourPhonon 1.3, with our own scripts for the force constants", "known_error": "In our test of r²SCAN near 300 K on 7 crystals with such strongly damped phonons, it was typically a factor of 1.4 from the measured value, and mostly too low."}, "notes": ["The crystal is taken as perfectly ordered, and any mixing of its elements on one kind of site, as in a solid solution, would usually lower the conductivity, and greatly if their masses differ widely.", "The conductivity is a mean over directions, for the perfect lattice as it is at 0 K, whether or not that survives to this temperature.", "The force constants were fitted to the forces in 58 randomly displaced supercells, with Born charges found by perturbation theory with r²SCAN.", "The strongest bonds set the cubic forces' share, which says little of a loosely held atom.", "The carriers' medians are weighted by the heat that each mode carries, and that of the free path needn't be the product of the other two. These medians follow whichever modes still carry the heat, so more scattering can raise them.", "Branches are counted from the lowest at each wavevector.", "The phonons' mesh has 225 wavevectors, and a listed mode's share of the heat is that of all its equivalent wavevectors together. The modes nearest Γ also stand for the longer waves that the mesh misses, so their shares, and those of the lowest frequencies, depend on the mesh.", "Tunnelling between branches is in the conductivity, and is left out of the shares of the heat and of the medians.", "An element's sites are numbered in the order in which the structure lists them.", "Wavevectors q are in the reciprocal axes of the conventional cell.", "The remaining notes are on the crystal's structure and ground state.", "The gap in r²SCAN is typically 20 to 30% too narrow, by our tests."], "caution": "Some of these results are doubtful; see the notes after them.", "values": {"conductivity_W_per_m_K": 3.7, "conductivity_by_axis_W_per_m_K": {"a": 4.0, "b": 4.0, "c": 3.1}, "isotopically_pure_conductivity_W_per_m_K": 3.8, "conductivity_in_100_nm_grains_W_per_m_K": 3.0, "conductivity_by_axis_within_one_100_nm_grain_W_per_m_K": {"a": 3.3, "b": 3.3, "c": 2.5}, "frequency_below_which_heat_is_carried_in_100_nm_grains_cm-1": {"50%": 94, "90%": 260}, "percent_of_heat_by_the_lowest_three_branches_in_100_nm_grains": 76, "lattice_thermal_diffusivity_mm2_per_s": 1.1, "isochoric_heat_capacity_MJ_per_m3_K": 3.41, "heat_carriers": {"median_free_path_nm": 19, "median_speed_km_per_s": 4.4, "median_lifetime_ps": 4.4, "percent_of_heat_capacity_that_carries_half_the_heat": 0.45}, "frequency_below_which_heat_is_carried_cm-1": {"50%": 87, "90%": 216}, "percent_of_heat_by_frequency_cm-1": {"0 to 50": 12, "50 to 100": 50, "100 to 150": 22, "150 to 200": 4, "200 to 250": 3, "250 to 300": 2, "300 to 350": 1, "350 to 400": 1, "400 to 450": 1, "over 450": 4}, "percent_of_heat_by_branch": {"1": 20, "2": 33, "3": 28, "4": 2, "5": 2, "6": 1, "7 to 72": 13}, "modes_that_carry_the_most_heat": [{"branch": 2, "at": "q = (1/5, 0, 0)", "equivalent_wavevectors": 4, "frequency_cm-1": 46, "speed_km_per_s": 4.8, "lifetime_ps": 18, "percent_of_heat": 8.3}, {"branch": 3, "at": "q = (1/5, 0, 0)", "equivalent_wavevectors": 4, "frequency_cm-1": 77, "speed_km_per_s": 7.9, "lifetime_ps": 6.4, "percent_of_heat": 7.7}, {"branch": 2, "at": "q = (1/5, 0, 1/9)", "equivalent_wavevectors": 8, "frequency_cm-1": 58, "speed_km_per_s": 4.5, "lifetime_ps": 9.4, "percent_of_heat": 6.0}, {"branch": 3, "at": "q = (0, 0, 1/9)", "equivalent_wavevectors": 2, "frequency_cm-1": 61, "speed_km_per_s": 7.7, "lifetime_ps": 12, "percent_of_heat": 5.1}, {"branch": 1, "at": "q = (1/5, 0, 1/9)", "equivalent_wavevectors": 8, "frequency_cm-1": 56, "speed_km_per_s": 4.6, "lifetime_ps": 7.9, "percent_of_heat": 5.1}, {"branch": 3, "at": "q = (1/5, 1/5, 0)", "equivalent_wavevectors": 4, "frequency_cm-1": 110, "speed_km_per_s": 7.8, "lifetime_ps": 4.8, "percent_of_heat": 4.7}, {"branch": 3, "at": "q = (1/5, 0, 1/9)", "equivalent_wavevectors": 8, "frequency_cm-1": 93, "speed_km_per_s": 7.1, "lifetime_ps": 2.6, "percent_of_heat": 4.1}, {"branch": 3, "at": "q = (1/5, 1/5, 1/9)", "equivalent_wavevectors": 8, "frequency_cm-1": 120, "speed_km_per_s": 7.1, "lifetime_ps": 2.5, "percent_of_heat": 3.5}], "heat_capacity_weighted_anharmonic_linewidth_percent_of_frequency": 4.0, "cubic_forces_at_classical_thermal_displacements_percent_of_harmonic": 18, "four_phonon_percent_of_heat_carrying_phonons_scattering": 9, "tunnelling_percent_of_conductivity": 20}, "structure": {"cell": {"a": 7.247, "c": 4.814}, "sites": [["Ca", "4e", 0.1595, 0.6595, 0.4907], ["Ge", "2a", 0, 0, 0], ["B", "4e", 0.3687, 0.8687, 0.0459], ["O", "2c", 0, 0.5, 0.838], ["O", "4e", 0.355, 0.855, 0.76], ["O", "8f", 0.0792, 0.1851, 0.7978]], "relaxed_in": "r²SCAN", "starting_structure": "a guess, made by putting other elements into another crystal's structure, and relaxing or resizing it with learned potentials"}, "ground_state": {"method": "r²SCAN", "program": "dft", "energy_above_hull_meV_per_atom": 0, "magnetic_order": "none"}, "notes_on_the_results": {"notes": ["The conductivity would be 8% higher without four-phonon scattering, and unchanged in the relaxation-time approximation.", "Our own correction for the longest sound waves, which phono3py's mesh samples poorly, gives 17% of the conductivity.", "The grains' walls are taken to scatter every phonon. The conductivity in grains includes 0.76 W/(m K) of tunnelling, which was calculated again with the walls' scattering added to the modes' widths. The values by axis within one grain include tunnelling.", "Tunnelling isn't calculated again for the mean values without four-phonon scattering and with one isotope of each element, but is held at 0.76 W/(m K).", "By the fitted force constants, the lowest optical mode at Γ is 136 cm⁻¹, with 44% of its kinetic energy on O (26% on O3 and 13% on O1), 27% on Ca and 26% on Ge; and the lowest mode of the waves that double the cell, at X, is 95 cm⁻¹, with 39% of its kinetic energy on O (23% on O3), 29% on Ca and 26% on Ge. A mode can be low because its atoms are heavy, so these shares needn't show which atom is held most loosely.", "At 600 K its phonons are strongly damped. Heat then also shifts their frequencies, which is left out, and can change the value by a third or more.", "A separate calculation of its harmonic spectrum, by frozen waves, found no imaginary mode at its own wavevectors."]}, "run_times": {"this_property": ["Drawing of randomly displaced supercells: 2 s on 4 vCPUs (Intel Xeon).", "r²SCAN single point, 58 runs: from 8 s (96 atoms, 4 k-points) to 22 s (120 atoms, 2×2×2 k-mesh) on 16 vCPUs (AMD EPYC), summing to 12 min.", "r²SCAN single point, 4 runs (72 atoms, 4 k-points): 15 to 17 s each on 4 vCPUs (AMD EPYC), summing to 64 s.", "r²SCAN DFPT permittivity and Born charges with their ground state (24 atoms, 48 k-points, further k-points of its own for the field's response): 13 s on 16 vCPUs (AMD EPYC).", "phono3py and FourPhonon, phonon Boltzmann transport with three-phonon scattering and randomly sampled four-phonon processes, after a fit of force constants to given forces (24 atoms, 225 three-phonon q-points): 3.4 min on 16 vCPUs (AMD EPYC).", "Together these used 4.3 vCPU-hours."]}}